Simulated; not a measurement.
{"material": "amorphous Hf₀.₇Ga₀.₃O₁.₈₅ on SiGe₃", "family": "amorphous insulators on silicon, germanium and other cubic channels", "design": {"channel": "SiGe3", "host": "Hf", "guest": "Ga", "share": 0.3, "nitrogen": 0}, "what": "one cell of amorphous Hf₀.₇Ga₀.₃O₁.₈₅", "formula": "Ga12Hf28O74", "method": "Quenched from the melt with the learned potential PET-MAD, which also gave the vibrations, and relaxed with its cell in r²SCAN (our DFT code). The gap with vibrations is from one snapshot, so its difference from the gap at rest is noisy. A gap is at Γ. It passes over one filled level for every 20 anions, and up to as many empty ones that are spread over fewer than ten atoms. The optical permittivity is from r²SCAN in VASP.", "check_against_measurements": {"summary": "This method failed its check, against internal photoemission from one group on 12 channels and photoemission from seven groups on silicon. Between channels, a change in the insulator's conduction edge over the channel's valence edge was 0.68 eV off (root mean square), where 0.5 was allowed and predicting no change gives 0.70. A change of insulator was 0.69 eV off for electrons, against 0.64, and 0.87 for holes, against 0.92. Without silica, both were about twice as far off as predicting no change. Against internal photoemission, the conduction edges of insulators other than silica lay 0.5 eV too low on silicon, on average, and 0.5 eV too high on germanium. Barriers for holes were 0.7 eV too high on average, and Al₂O₃'s and HfO₂'s on silicon 0.9 to 2.3 eV too high. Nine of the alloy channels weren't compared, SiGe among them. The channel's gap, which the barrier for electrons subtracts, is unchecked, as are the density, the permittivity and the bonds.", "properties": {}}, "caveats": ["By our own rule, a cell is partly crystallised if its cations' strongest Bragg peak is over half a perfect crystal's. Glassy ones have 0.15 to 0.4 of it, and some lie between.", "The hybrid's gaps of these glasses can miss those of real films by about 2 eV either way. Silica's is 9.9 eV against a measured 8.9 (Afanas'ev and Stesmans, 2000)."], "quench_ps": 14.1, "partly_crystallised": false, "density_g_cm3": 7.229, "optical_permittivity_zz": 3.692, "gap_ev": {"r2scan": 4.207, "hse06": 5.282, "dielectric_dependent_pbe0": 6.229, "dielectric_dependent_pbe0_with_vibrations": 5.775}, "cations": {"Ga": {"anions_around": 4.25, "median_bond_angstrom": 1.868}, "Hf": {"anions_around": 6.107, "median_bond_angstrom": 2.1}}, "largest_force_left_ev_angstrom": 0.018, "structure_from_learned_potential": {"lattice_angstrom": [[11.748, 0.0, 0.0], [0.0, 11.748, 0.0], [0.0, 0.0, 11.748]], "sites_fractional": [["O", 0.6699, 0.7688, 0.9722], ["O", 0.6395, 0.8374, 0.7324], ["O", 0.4685, 0.7932, 0.4346], ["Hf", 0.7466, 0.8695, 0.1118], ["Ga", 0.0865, 0.2488, 0.9476], ["O", 0.2162, 0.4173, 0.2037], ["O", 0.5686, 0.9592, 0.0433], ["Hf", 0.2205, 0.152, 0.423], ["Hf", 0.2123, 0.0591, 0.157], ["O", 0.7351, 0.2352, 0.6378], ["Ga", 0.3123, 0.5654, 0.601], ["O", 0.56, 0.0257, 0.5884], ["O", 0.3858, 0.7591, 0.8893], ["Ga", 0.2397, 0.725, 0.2081], ["Hf", 0.8276, 0.3794, 0.7329], ["Ga", 0.5683, 0.6944, 0.0587], ["Hf", 0.3048, 0.842, 0.4699], ["O", 0.548, 0.0509, 0.356], ["Hf", 0.0379, 0.7539, 0.0489], ["O", 0.436, 0.7693, 0.1083], ["O", 0.2439, 0.9833, 0.9829], ["O", 0.1613, 0.2533, 0.5571], ["Hf", 0.5917, 0.5391, 0.5394], ["Hf", 0.079, 0.3218, 0.1912], ["O", 0.1323, 0.3207, 0.8177], ["O", 0.4031, 0.8526, 0.6213], ["O", 0.9695, 0.0282, 0.7562], ["Ga", 0.6942, 0.0844, 0.6453], ["O", 0.5404, 0.5579, 0.1276], ["Hf", 0.4827, 0.7241, 0.2838], ["O", 0.0137, 0.0937, 0.5409], ["O", 0.7467, 0.4541, 0.5941], ["O", 0.9941, 0.3801, 0.6461], ["O", 0.32, 0.8258, 0.2939], ["O", 0.3831, 0.0171, 0.1448], ["Hf", 0.7702, 0.2637, 0.158], ["Hf", 0.0645, 0.3911, 0.4888], ["O", 0.7561, 0.432, 0.1116], ["O", 0.0171, 0.838, 0.9015], ["O", 0.9261, 0.7477, 0.3956], ["O", 0.9027, 0.818, 0.1592], ["O", 0.0229, 0.1024, 0.9515], ["O", 0.0273, 0.5548, 0.426], ["Hf", 0.9467, 0.1483, 0.3788], ["O", 0.7103, 0.9962, 0.2176], ["O", 0.182, 0.1032, 0.7578], ["O", 0.4786, 0.3954, 0.2735], ["O", 0.0433, 0.6327, 0.6714], ["O", 0.1032, 0.0502, 0.3144], ["O", 0.8947, 0.9806, 0.3542], ["Hf", 0.6505, 0.4914, 0.2481], ["Hf", 0.8564, 0.1025, 0.8904], ["O", 0.4106, 0.4871, 0.5107], ["O", 0.4593, 0.9553, 0.8519], ["Hf", 0.1209, 0.9875, 0.8588], ["O", 0.7678, 0.1497, 0.4046], ["O", 0.1655, 0.2069, 0.0809], ["O", 0.2831, 0.1658, 0.2704], ["O", 0.2387, 0.693, 0.5354], ["Ga", 0.463, 0.0819, 0.4822], ["Hf", 0.3671, 0.4716, 0.1665], ["O", 0.6791, 0.8523, 0.42], ["Ga", 0.3611, 0.8574, 0.7655], ["O", 0.5022, 0.6488, 0.6288], ["O", 0.6345, 0.761, 0.1989], ["O", 0.0019, 0.3564, 0.0285], ["O", 0.5817, 0.3662, 0.4889], ["O", 0.3845, 0.2209, 0.4687], ["O", 0.7528, 0.4207, 0.8744], ["O", 0.7066, 0.0633, 0.8003], ["O", 0.344, 0.6135, 0.2545], ["O", 0.3142, 0.0143, 0.4782], ["Hf", 0.7415, 0.3067, 0.4812], ["Hf", 0.8778, 0.4666, 0.9841], ["Hf", 0.0614, 0.1957, 0.688], ["Hf", 0.5494, 0.0647, 0.1882], ["O", 0.1102, 0.6327, 0.8822], ["O", 0.5689, 0.5917, 0.369], ["Ga", 0.9371, 0.9702, 0.6124], ["Hf", 0.5765, 0.8057, 0.5816], ["O", 0.1069, 0.9085, 0.1456], ["Ga", 0.7307, 0.996, 0.3889], ["O", 0.9706, 0.4402, 0.2395], ["Ga", 0.4413, 0.358, 0.4237], ["O", 0.9107, 0.2349, 0.7863], ["O", 0.7221, 0.3544, 0.3109], ["O", 0.1791, 0.4751, 0.5868], ["Ga", 0.0661, 0.7547, 0.77], ["Hf", 0.6361, 0.923, 0.872], ["O", 0.9394, 0.6102, 0.0722], ["Hf", 0.1045, 0.4851, 0.7495], ["O", 0.7898, 0.9554, 0.9688], ["O", 0.7894, 0.9858, 0.5689], ["O", 0.0, 0.829, 0.629], ["O", 0.946, 0.4839, 0.8268], ["O", 0.2788, 0.558, 0.7576], ["O", 0.7809, 0.6024, 0.3018], ["O", 0.1287, 0.8438, 0.4278], ["Hf", 0.0218, 0.8848, 0.2962], ["O", 0.3432, 0.5039, 0.0032], ["O", 0.6095, 0.211, 0.1524], ["O", 0.6993, 0.6769, 0.5404], ["Hf", 0.9504, 0.598, 0.2674], ["Hf", 0.3993, 0.9078, 0.0094], ["Ga", 0.7688, 0.7251, 0.4093], ["O", 0.2102, 0.7201, 0.0548], ["O", 0.0956, 0.2703, 0.3582], ["O", 0.9122, 0.3066, 0.4594], ["Hf", 0.2809, 0.628, 0.915], ["O", 0.2008, 0.8518, 0.7708], ["O", 0.8041, 0.2107, 0.0039], ["O", 0.0849, 0.7069, 0.2363], ["O", 0.926, 0.2089, 0.2183], ["Hf", 0.0605, 0.7045, 0.5152]]}, "structure_after_r2scan": {"lattice_angstrom": [[11.507, -0.09, -0.019], [-0.09, 11.781, -0.053], [-0.019, -0.053, 11.892]], "sites_fractional": [["O", 0.6719, 0.7702, 0.9737], ["O", 0.6221, 0.8307, 0.7371], ["O", 0.4805, 0.7897, 0.4453], ["Hf", 0.75, 0.8725, 0.1066], ["Ga", 0.0875, 0.2516, 0.9492], ["O", 0.2198, 0.4159, 0.2112], ["O", 0.5617, 0.9566, 0.04], ["Hf", 0.2266, 0.1527, 0.4166], ["Hf", 0.2095, 0.0609, 0.1516], ["O", 0.7292, 0.2384, 0.6348], ["Ga", 0.3238, 0.5632, 0.6065], ["O", 0.5625, 0.0304, 0.5762], ["O", 0.3983, 0.7514, 0.8889], ["Ga", 0.2509, 0.7311, 0.2043], ["Hf", 0.8238, 0.382, 0.7346], ["Ga", 0.5703, 0.6949, 0.0615], ["Hf", 0.3119, 0.8393, 0.4765], ["O", 0.5498, 0.046, 0.3449], ["Hf", 0.04, 0.755, 0.0481], ["O", 0.4388, 0.769, 0.1132], ["O", 0.2376, 0.991, 0.9825], ["O", 0.155, 0.2429, 0.5536], ["Hf", 0.5853, 0.5463, 0.5402], ["Hf", 0.0784, 0.3221, 0.1928], ["O", 0.1315, 0.3154, 0.8171], ["O", 0.4141, 0.8554, 0.6226], ["O", 0.9606, 0.0235, 0.7608], ["Ga", 0.6953, 0.0889, 0.6475], ["O", 0.5477, 0.5557, 0.123], ["Hf", 0.4912, 0.7273, 0.2901], ["O", 0.9864, 0.0892, 0.5496], ["O", 0.7476, 0.458, 0.5952], ["O", 0.9946, 0.3776, 0.6449], ["O", 0.3296, 0.8223, 0.3042], ["O", 0.3754, 0.0047, 0.1456], ["Hf", 0.7674, 0.2592, 0.1566], ["Hf", 0.0698, 0.3907, 0.4899], ["O", 0.7583, 0.4264, 0.1132], ["O", 0.0138, 0.84, 0.9033], ["O", 0.9292, 0.7472, 0.3961], ["O", 0.9054, 0.822, 0.1564], ["O", 0.0239, 0.1051, 0.9469], ["O", 0.0353, 0.5552, 0.428], ["Hf", 0.9467, 0.1484, 0.384], ["O", 0.7126, 0.0097, 0.2016], ["O", 0.1779, 0.0958, 0.7477], ["O", 0.4858, 0.3955, 0.2659], ["O", 0.0465, 0.6289, 0.6761], ["O", 0.103, 0.051, 0.3257], ["O", 0.8913, 0.9822, 0.3488], ["Hf", 0.6521, 0.4865, 0.2463], ["Hf", 0.8523, 0.104, 0.8892], ["O", 0.3985, 0.4954, 0.4827], ["O", 0.451, 0.9542, 0.856], ["Hf", 0.119, 0.9864, 0.8549], ["O", 0.7647, 0.1454, 0.4178], ["O", 0.1657, 0.2112, 0.0813], ["O", 0.2895, 0.1642, 0.2649], ["O", 0.2424, 0.6933, 0.5451], ["Ga", 0.4657, 0.0853, 0.4696], ["Hf", 0.3697, 0.4734, 0.165], ["O", 0.6873, 0.8588, 0.4067], ["Ga", 0.3705, 0.8471, 0.7646], ["O", 0.4785, 0.6077, 0.6474], ["O", 0.6417, 0.7649, 0.1986], ["O", 0.0034, 0.3592, 0.03], ["O", 0.5809, 0.3772, 0.4851], ["O", 0.3916, 0.2242, 0.4604], ["O", 0.7488, 0.4233, 0.8747], ["O", 0.696, 0.0649, 0.8012], ["O", 0.3497, 0.6155, 0.25], ["O", 0.3179, 0.0137, 0.473], ["Hf", 0.7406, 0.3118, 0.4807], ["Hf", 0.8771, 0.4671, 0.9853], ["Hf", 0.0555, 0.1916, 0.686], ["Hf", 0.5415, 0.0643, 0.1772], ["O", 0.1046, 0.6399, 0.8964], ["O", 0.5748, 0.5953, 0.3646], ["Ga", 0.9254, 0.9594, 0.6216], ["Hf", 0.5992, 0.8458, 0.5746], ["O", 0.1087, 0.9133, 0.1535], ["Ga", 0.7239, 0.0024, 0.3622], ["O", 0.9724, 0.4413, 0.2399], ["Ga", 0.4408, 0.365, 0.4136], ["O", 0.9024, 0.2337, 0.7825], ["O", 0.7218, 0.3477, 0.31], ["O", 0.1878, 0.4676, 0.5919], ["Ga", 0.0648, 0.75, 0.7763], ["Hf", 0.63, 0.921, 0.8727], ["O", 0.9396, 0.6107, 0.0748], ["Hf", 0.1066, 0.4786, 0.7494], ["O", 0.7883, 0.958, 0.9651], ["O", 0.7687, 0.9584, 0.5952], ["O", 0.0003, 0.825, 0.6356], ["O", 0.9484, 0.4795, 0.8294], ["O", 0.2721, 0.5563, 0.766], ["O", 0.7856, 0.5994, 0.3038], ["O", 0.1322, 0.8422, 0.433], ["Hf", 0.0241, 0.8855, 0.3016], ["O", 0.3318, 0.5071, 0.0076], ["O", 0.6, 0.2116, 0.1442], ["O", 0.6906, 0.6922, 0.5403], ["Hf", 0.9579, 0.598, 0.2703], ["Hf", 0.3868, 0.8979, 0.008], ["Ga", 0.7668, 0.724, 0.4059], ["O", 0.2227, 0.7461, 0.0513], ["O", 0.1011, 0.2723, 0.3578], ["O", 0.9132, 0.3091, 0.4573], ["Hf", 0.2795, 0.63, 0.9168], ["O", 0.2063, 0.8447, 0.78], ["O", 0.8058, 0.213, 0.0036], ["O", 0.0919, 0.709, 0.2307], ["O", 0.9239, 0.2071, 0.2235], ["Hf", 0.0645, 0.7035, 0.5213]]}, "run_times": ["r²SCAN and HSE06 on the channel's crystal in our DFT code (8 atoms): 227 s on 16 vCPUs (AMD EPYC).", "melt, quench and vibrations of the glass with PET-MAD, 6 runs (114 atoms): 1,248 to 3,515 s each on 4 vCPUs (AMD EPYC, Intel Xeon).", "r²SCAN relaxation of the glass in our DFT code, 6 runs (114 atoms): 141 to 385 s each on 16 vCPUs (AMD EPYC).", "levels of the glass in our DFT code, once with HSE06 and twice with dielectric-dependent PBE0, 6 runs (114 atoms): 635 to 1,113 s each on 16 vCPUs (AMD EPYC, Intel Xeon).", "melt and quench of the insulator on the channel with PET-MAD, 10 runs (235 atoms): 595 to 1,484 s each on 16 vCPUs (AMD EPYC, Intel Xeon).", "r²SCAN relaxation of the stack in our DFT code, 10 runs (235 atoms): 213 to 1,477 s each on 16 vCPUs (AMD EPYC, Intel Xeon)."]}